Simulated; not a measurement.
{"formula": "CoGaTeO6", "space_group": "P4_2nm", "property": "large polarons", "method": {"name": "r²SCAN+U (U = 2.3 eV on Co), by Fröhlich's model and Feynman's solution of it, from the band masses, the Born charges and the vibrations at Γ", "program": "dft", "known_error": "In our tests on six simple semiconductors and halides, the electrons' coupling lay within 20% of the value that follows from measurements in five (listed by Devreese, arXiv:cond-mat/0004497) and was half of it in CuCl (whose measured phonon we took from memory), and holes, edges of d or f bands and compounds of Pb, Bi or Po weren't tested."}, "notes": ["Spin–orbit coupling is left out. Where an edge is made of the levels of Te, other than s levels, it can change that carrier's mass severalfold, and the other values change with the mass.", "Masses are in electron masses, at the polar phonons' energy from each band edge, and α is the Fröhlich coupling. The model leaves out short-range forces, which can trap a carrier whatever its α.", "The remaining notes are on the crystal's structure and ground state.", "In a compound of low-spin Fe, Co or Ni without moments, the gap in r²SCAN+U can be too wide as well as too narrow."], "values": {"electron_frohlich_coupling": 1.38, "electron_polaron_binding_meV": 106, "electron_polaron_mass_m_e": 1.2, "hole_frohlich_coupling": null, "hole_polaron_binding_meV": null, "hole_polaron_mass_m_e": null, "mean_longitudinal_polar_phonon_meV": 74}, "structure": {"cell": {"a": 4.493, "c": 8.894}, "sites": [["Co", "2a", 0, 0, 0], ["Ga", "2a", 0, 0, 0.3315], ["Te", "2a", 0, 0, 0.6656], ["O", "4c", 0.1907, 0.1907, 0.8341], ["O", "4c", 0.1948, 0.1948, 0.1637], ["O", "4c", 0.1977, 0.1977, 0.5017]], "relaxed_in": "r²SCAN+U (U = 2.3 eV on Co)", "starting_structure": "a guess, made by putting other elements into another crystal's structure, and relaxing or resizing it with learned potentials"}, "ground_state": {"method": "r²SCAN+U", "program": "dft", "energy_above_hull_meV_per_atom": 1, "magnetic_order": "none"}, "notes_on_the_results": {"notes": ["ε∞ is 5.17 and ε₀ is 11.0, and 1/ε∞ − 1/ε₀, as a mean over directions, is 0.103. The longitudinal polar modes that screen most lie between 41 and 98 meV.", "Electrons, at A: the conductivity mass is 0.91, and α uses ⟨√m⟩² = 1.0. Summed over the polar modes, α is 1.38, and with a mean phonon of 75 meV the length √(ħ/2mω) is 7.1 Å. The polaron is bound by 106 meV, and its mass is 1.2. With the band's anisotropy, the coupling is taken to add to the polaron's mass as α = 1.61 would in a round band. By direction and band, the masses run from about 0.64 to 2.7 or more, so one mass stands for them only roughly.", "Holes, at A: the conductivity mass is 4.7, and α uses ⟨√m⟩² = 5.3. Summed over the polar modes, α is 3.17, and with a mean phonon of 75 meV the length √(ħ/2mω) is 3.1 Å. The polaron is bound by 248 meV, and its mass is 9.9. By direction and band, the masses run from about 3.7 to 14 or more, so one mass stands for them only roughly. So heavy a carrier, with so short a length, may really be a small polaron, which this model doesn't describe. None of these numbers for the holes counts as a value, since in r²SCAN+U another valley at Γ, or a flat stretch of the band, lies within 0.05 eV of their edge, and the model leaves that out."]}, "run_times": {"this_property": ["r²SCAN+U DFPT Γ-point phonons, permittivity and Born charges with their ground state (18 atoms, 72 k-points, further k-points of its own for the field's response): 67 s on 16 vCPUs (AMD EPYC).", "r²SCAN+U single point with band energies (18 atoms, 216 k-points, bands at 49 k-points): 12 s on 16 vCPUs (AMD EPYC).", "r²SCAN+U single point with band energies, 3 runs (18 atoms, 216 k-points, bands at 3 k-points): 20 to 21 s each on 4 vCPUs (AMD EPYC), summing to 61 s.", "Together these used 25 vCPU-minutes."]}}